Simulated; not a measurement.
{"step": "SiN(C(CH3)(NCH3))(CH3)* → Me-amd* + Si*", "abbreviations": {"Me-amd": "N,N'-dimethylacetamidinate, C4H9N2"}, "face": "NiSi₂(111)", "about": "Part of a network of reactions for the thermal atomic layer deposition of NiSi2 on itself. The slab was cut from the crystal at rev-vdW-DF2's lattice (a = 5.437 Å), and is 10.9 Å thick, with its lowest 50% of atoms held and Si outermost. In rev-vdW-DF2 it had the lowest surface energy of 18 endings of 9 low-index faces that aren't polar, each in its smallest cell, at chemical potentials midway between those of the film's equilibria with its two neighbouring solids. In rev-vdW-DF2's tests of this slab with Cl, CO and an adatom, a finer k-mesh than the energies' moved an energy of adsorption by up to 0.02 eV (2.5%), a wider cell (where the site was the same) by 0.009 eV (1.1%), and more held layers by 0.01 eV (1.2%), where the percentages are of those energies' mean size.", "method": "Plane-wave PAW DFT in our DFT code. rev-vdW-DF2 made the structures and vibrations, from starts that learned potentials proposed, and r²SCAN+rVV10, optB88-vdW and RPBE are single points on those structures. optB88-vdW is close kin to rev-vdW-DF2, so their agreement shows little, and RPBE has no dispersion, so it binds large fragments too weakly. A star marks what is adsorbed. Each fragment is alone in its cell on a clean face, where a film that grows is crowded and rough. Energies are electronic, with no zero-point energy unless they say so. The slab is Ni36Si72, with its lowest 54 atoms held, in a cell of 1.15 nm² by 30 Å, with a dipole correction. Its k-mesh is 2×2 shifted for structures and 3×3 shifted for energies, which are extrapolated from a Gaussian smearing of 0.2 eV. Each energy had a search for lower electronic states. rev-vdW-DF2's also tested for a magnet, and the other methods have spin only where it found one. Wavenumbers are with the slab held still, so by the reduced mass the stretch of a bond to one of its atoms is too low, by up to about half where that atom is much the lighter. Reactants and products are each at their lowest found, and apart, from runs that aren't among those timed here. Atoms count as bonded within 1.22 times the sum of their covalent radii plus 0.1 Å, and hollows of different stacking aren't told apart.", "search": "The learned potential PET-MAD began 18 scans and 40 guesses with the bonds half made, and refined the lowest, which it also tried at 24 other places. Another learned potential climbed from 32 copies of the lowest tops. DFT tried 3 of the lowest paths, and a lower one may exist. Moves between sites and conformers are taken to be faster than the step. One calculator jumped between all these structures, which is the likely cause of any warning on its trajectory's energy.", "known_errors": ["Against 15 barriers of small molecules on Ru, Rh, Ir and NiAl, derived from measurements (three are those of functionals that match molecular beams, one of them RPBE), the mean absolute error was 0.41 eV (46% of the mean size) in rev-vdW-DF2, 0.50 (55%) in r²SCAN+rVV10, 0.35 (39%) in optB88-vdW and 0.16 (18%) in RPBE. On average rev-vdW-DF2 put the 7 from the gas 0.56 eV (77%) too low, the 5 splittings on the surface 0.29 eV (31%) too low and the 3 recombinations 0.28 eV (22%) too high. In rev-vdW-DF2, 29 differences between them of over 0.2 eV (0.87 on average) were 58% off, and 86% had the right sign. So rev-vdW-DF2 missed our pass mark (0.2 eV and 25%, with differences under 50% off and 85% right in sign). RPBE met it. Trends between faces are barely tested. No measured case had a halogen, a precursor or a large ligand, or was on Mo or a silicide.", "A random 162 steps were searched again on PET-MAD alone, about three times as hard and from another seed. In rev-vdW-DF2 its top was over 0.1 eV lower (about 14% of a typical barrier) in 24, and that much higher in 11. Only 10 of the lower ones were converged saddles that lead to the products, and those were at most 0.5 eV lower.", "As a test of the program alone, VASP made r²SCAN+rVV10 single points on the same structures for 1099 steps of smaller fragments without spin. Its barriers differed from our DFT code's by a mean 0.004 eV (0.6% of their mean size), and by at most 0.03."], "outcome": "The top is a saddle that was converged on DFT's forces, with a negative curvature along its mode. DFT relaxations from its two sides gave the structures before and after it. Those could stop at 0.05 eV/Å, so either may be a shelf and no true minimum.", "top_above_the_reactants_eV": {"rev-vdW-DF2": 0.6, "r²SCAN+rVV10": 0.83, "optB88-vdW": 0.52, "RPBE": 0.68, "range": "0.31 eV, 47% of their mean size (0.31 eV without RPBE)"}, "reaction_energy_eV": {"rev-vdW-DF2": -0.32, "r²SCAN+rVV10": -0.22, "optB88-vdW": -0.4, "RPBE": -0.29, "range": "0.18 eV, 59% of their mean size (0.18 eV without RPBE)", "signs": "agree"}, "rates": {"about": "By transition-state theory, at kT/h over the highest in free energy of the top and the two sides, with no tunnelling, diffusion or count of equivalent paths. Where two fragments meet, a constant is per site, and is to be multiplied by both coverages. The adsorbate's atoms vibrate harmonically on a rigid slab, with imaginary modes and those under 50 cm⁻¹ raised to that, which understates the entropy of what is loosely bound.", "°C": [200, 300, 400], "forward": {"rev-vdW-DF2_zero_point_change_to_the_top_eV": -0.08, "rev-vdW-DF2_prefactor_over_the_top_at_300_°C_per_s": "2.4e+13", "log10_rate_constant_per_s": {"rev-vdW-DF2": [7.7, 8.8, 9.5], "r²SCAN+rVV10": [5.3, 6.8, 7.8], "optB88-vdW": [8.6, 9.5, 10.1], "RPBE": [6.9, 8.1, 8.9], "range": [3.3, 2.7, 2.3], "range_without_RPBE": [3.3, 2.7, 2.3]}}, "backward": {"rev-vdW-DF2_zero_point_change_to_the_top_eV": -0.05, "rev-vdW-DF2_prefactor_over_the_top_at_300_°C_per_s": "1.6e+13", "log10_rate_constant_per_s": {"rev-vdW-DF2": [3.9, 5.6, 6.8], "r²SCAN+rVV10": [2.5, 4.4, 5.8], "optB88-vdW": [3.9, 5.6, 6.8], "RPBE": [3.3, 5.1, 6.4], "range": [1.4, 1.2, 1.0], "range_without_RPBE": [1.4, 1.2, 1.0]}}}, "in_rev-vdW-DF2": {"apart": {"SiN(C(CH3)(NCH3))(CH3)*": "N to 1 Si; Si to 1 Ni and 2 Si", "Me-amd*": "N to 1 Si (×2)", "Si*": "Si to 1 Ni and 3 Si"}, "along_the_path": {"before": {"eV_against_the_top_on_the_structures_mesh": -0.03, "parting_N11–Si16_Å": 2.03, "bonded": "N to 1 Si; Si to 1 Ni and 2 Si"}, "top": {"eV_against_the_top_on_the_structures_mesh": 0.0, "parting_N11–Si16_Å": 2.32, "bonded": "N to 1 Si; Si to 1 Ni and 2 Si"}, "after": {"eV_against_the_top_on_the_structures_mesh": -0.24, "parting_N11–Si16_Å": 3.43, "bonded": "N to 1 Si; Si to 1 Ni and 3 Si"}}, "at_the_top": {"bonds_to_the_slab_Å": {"N5–Si(s)": [1.8], "Si16–Si(s)": [2.49, 2.54], "Si16–Ni(s)": [2.57]}, "own_bonds_Å": {"C1–N5": 1.47, "N5–C6": 1.38, "C6–C7": 1.51, "C6–N11": 1.3, "N11–C12": 1.46, "N11–Si16": 2.32}, "bader_charge_e": -0.37, "bader_charges_e": {"C1": 0.31, "N5": -1.4, "C6": 1.03, "C7": 0.01, "N11": -1.16, "C12": 0.31, "Si16": 0.36}, "work_function_eV": {"clean": 4.74, "with_it": 3.85}, "d_band_centre_of_the_bonded_atoms_when_clean_eV": -2.67, "largest_move_of_a_slab_atom_Å": 0.2, "wavenumbers_cm-1": "101i 48 74 86 91 131 140 184 195 206 228 262 279 307 368 387 497 545 633 815 954 990 1024 1067 1083 1095 1105 1139 1295 1344 1383 1404 1416 1428 1432 1434 1439 1445 1535 2902 2912 2937 2955 2973 2987 2994 3004 3063", "structure_Å": "C1 0.00 0.00 2.51; H2 -0.24 0.31 3.54; H3 0.39 -1.03 2.52; H4 -0.95 0.00 1.94; N5 0.91 0.97 1.88; C6 1.82 1.60 2.72; C7 2.51 0.76 3.77; H8 3.58 0.73 3.53; H9 2.14 -0.27 3.77; H10 2.40 1.18 4.78; N11 2.10 2.86 2.56; C12 3.21 3.40 3.35; H13 3.02 3.33 4.43; H14 4.16 2.89 3.12; H15 3.34 4.47 3.10; Si16 1.19 4.78 1.62; Si(s) 1.08 0.87 0.10; Ni(s) 1.09 5.18 -0.92; Si(s) 2.98 4.14 0.02; Si(s) -0.75 4.08 0.13"}}, "run_times": ["a search for a fragment's poses with the learned potential PET-MAD (124 atoms): 1,283 s on 16 vCPUs (Intel Xeon).", "a search for a step's saddles with the learned potential PET-MAD (124 atoms): 900 s on 16 vCPUs (AMD EPYC).", "rev-vdW-DF2 search for a saddle and its ends in our DFT code, with the learned potential PET-MAD choosing the steps, 2 runs (124 atoms): 710 to 744 s each on 16 vCPUs (AMD EPYC).", "rev-vdW-DF2 relaxation of a slab in our DFT code (108 atoms): 33 s on 16 vCPUs (AMD EPYC).", "rev-vdW-DF2 single point on a slab in our DFT code, with a search for lower electronic states, 3 runs (108 to 124 atoms): 26 to 1,180 s each on 16 vCPUs (AMD EPYC, Intel Xeon).", "r²SCAN+rVV10 single point on a slab in our DFT code, with a search for lower electronic states, 2 runs (108 to 124 atoms): 154 to 275 s each on 16 vCPUs (AMD EPYC).", "optB88-vdW single point on a slab in our DFT code, with a search for lower electronic states, 2 runs (108 to 124 atoms): 47 to 276 s each on 16 vCPUs (AMD EPYC, Intel Xeon).", "RPBE single point on a slab in our DFT code, with a search for lower electronic states, 2 runs (108 to 124 atoms): 34 to 48 s each on 16 vCPUs (AMD EPYC).", "searches for saddles and their ends with a learned potential, and not DFT (124 atoms): 43 s on one shared H100.", "rev-vdW-DF2 force constants of an adsorbate by finite differences in our DFT code, 3 runs (124 atoms): 684 to 873 s each on 16 vCPUs (AMD EPYC, Intel Xeon)."]}